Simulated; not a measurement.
{"conductor": "HfN (rock salt)", "space_group": "Fm-3m (225)", "shape": "a free-standing wire along [100]", "atoms_in_the_bare_cut's_repeat": "Hf6N6", "nominal_diameter_nm_at_r²SCAN's_lattice": 0.62, "series": ["The wires of HfN (rock salt) along [100]"], "about": "The ballistic conductance counts the channels that are open along the current, with the atoms at rest. It's the most that this perfect periodic structure could pass, with ideal contacts, and isn't a resistivity: a real line conducts far less once it's longer than a mean free path, and roughness can scatter its surface's states most.", "method": "Plane-wave PAW DFT in VASP, in r²SCAN, PBEsol, RPBE and PBEsol+SOC, at 450 eV, with the datasets N and Hf_pv, about 11 Å of vacuum and no dipole correction. The structure is r²SCAN's, and in PBEsol and RPBE it's scaled evenly to that method's own bulk volume, without being relaxed again. PBEsol+SOC adds spin–orbit coupling to PBEsol's converged potential, without further self-consistency. The self-consistent run, which gives the work function, has a Gaussian smearing of 0.06 eV, and k-points that span 60 Å or more. In its fixed potential we took the bands and their slopes at 58 k-points in r²SCAN, on a mesh that is 5 times as fine near the Fermi level. Our own script then continued each level linearly across its cell of that mesh, found the chemical potential at 300 K, and averaged the number of open channels over the electrons' energies. The bulk's values are calculated likewise, along the same direction. The nominal diameter and cross-section are those of a cylinder that holds the conductor's atoms at the bulk's mean volume for an atom. The excess energy is at 0 K, over as much of the bulk crystal as its atoms make. 1 fΩ m² is 10⁻¹⁵ Ω m², and one quantum is 77.5 µS.", "structure_found_by": "Of the round cuts of about this diameter through the crystal, we took the one that breaks the fewest bonds for its girth and keeps near the formula, by a count of bonds and not by DFT. It keeps r²SCAN's bulk lattice along its axis, in the shortest repeat. PBEsol relaxed all its atoms, both as cut and from a shaken start with no symmetry. The shaken one ended no lower, to within 5 meV, so r²SCAN then relaxed the other. Longer repeats and other packings weren't searched, so it needn't be the lowest form, and a real wire might reconstruct or break up. r²SCAN's relaxation has 0.1 eV of smearing, and k-points that span 80 Å or more. With those it also tried a start with parallel moments and one with mixed signs. No moment of 0.1 μB stayed that lowers the cell by 3 meV, so the final runs start with no spin. r²SCAN was also searched again with its final run's settings, from parallel and mixed moments, and the lowest settled state is taken if it's over 3 meV lower, in that method alone and with no further relaxation.", "tests": "Our sums gave free electrons' exact conductance within 1% in one, two and three dimensions, but they can miscount at a node or a small gap, usually upwards, unless the mesh there is very fine. Several metals' bulk conductances are within about 1% of those that a second code, our DFT code, gave by another method, and CoSi's and CuAl2's within 3%. A finer mesh moved most tested bulks' by at most about 1%. In six wires, of Cu, Ru, Mo, NiAl, CoSi and NbAs, a cutoff of 600 eV, 5 Å more vacuum or denser k-points in the self-consistent run moved r²SCAN's conductance by at most 1.3%, its excess energy by 0.2% and its work function by 0.09 eV (2%). Two other settings matter more. ", "lab_check": "The conductance hasn't been checked against measurements. The work functions missed our check, on 24 clean faces of ten elements, in films of 1.5 nm or more, against Derry, Kern and Worth's recommended values (as arXiv:1902.07811 quotes them). On average r²SCAN's were 0.28 eV (5.9%) off, PBEsol's 0.20 eV (4.2%) and RPBE's 0.41 eV (8.7%), mostly too low, where our mark was 5%. Their changes between faces were 38 to 43% off, against a mark of 35%, though about 89% had the right sign.", "results": {"r²SCAN": {"ballistic_conductance_along": {"[100]": {"in_quanta_of_2e2_over_h": 4.98, "per_area_of_the_cross_section_per_fOhm_m2": 1.27, "the_bulk's_per_fOhm_m2": 1.07, "over_the_bulk's": 1.18, "quanta_with_the_chemical_potential_shifted_by_eV": {"-0.2": 4.0, "-0.1": 4.46, "+0.1": 5.03, "+0.2": 5.54}, "conductivity_over_the_bulk's_if_all_states_had_one_lifetime": 0.835}}, "density_of_states_at_the_chemical_potential_per_eV_and_atom_of_the_conductor": 0.433, "the_bulk's_density_of_states": 0.293, "work_function_eV": 2.74, "excess_energy_eV_per_atom": 1.007, "excess_energy_per_nominal_surface_J_m2": 2.2}, "PBEsol": {"lengths_scaled_by": 0.9955, "ballistic_conductance_along": {"[100]": {"in_quanta_of_2e2_over_h": 5.01, "per_area_of_the_cross_section_per_fOhm_m2": 1.29, "the_bulk's_per_fOhm_m2": 1.08, "over_the_bulk's": 1.19, "quanta_with_the_chemical_potential_shifted_by_eV": {"-0.2": 4.13, "-0.1": 4.89, "+0.1": 5.32, "+0.2": 5.94}, "conductivity_over_the_bulk's_if_all_states_had_one_lifetime": 0.835}}, "density_of_states_at_the_chemical_potential_per_eV_and_atom_of_the_conductor": 0.416, "the_bulk's_density_of_states": 0.297, "work_function_eV": 2.85, "excess_energy_eV_per_atom": 1.031, "excess_energy_per_nominal_surface_J_m2": 2.27}, "RPBE": {"lengths_scaled_by": 1.0108, "ballistic_conductance_along": {"[100]": {"in_quanta_of_2e2_over_h": 4.99, "per_area_of_the_cross_section_per_fOhm_m2": 1.24, "the_bulk's_per_fOhm_m2": 1.04, "over_the_bulk's": 1.19, "quanta_with_the_chemical_potential_shifted_by_eV": {"-0.2": 4.04, "-0.1": 4.69, "+0.1": 5.13, "+0.2": 5.82}, "conductivity_over_the_bulk's_if_all_states_had_one_lifetime": 0.834}}, "density_of_states_at_the_chemical_potential_per_eV_and_atom_of_the_conductor": 0.445, "the_bulk's_density_of_states": 0.315, "work_function_eV": 2.7, "excess_energy_eV_per_atom": 0.8, "excess_energy_per_nominal_surface_J_m2": 1.71}, "PBEsol+SOC": {"lengths_scaled_by": 0.9955, "ballistic_conductance_along": {"[100]": {"in_quanta_of_2e2_over_h": 5.02, "per_area_of_the_cross_section_per_fOhm_m2": 1.29, "the_bulk's_per_fOhm_m2": 1.05, "over_the_bulk's": 1.23, "quanta_with_the_chemical_potential_shifted_by_eV": {"-0.2": 4.19, "-0.1": 4.92, "+0.1": 5.44, "+0.2": 5.95}, "conductivity_over_the_bulk's_if_all_states_had_one_lifetime": 0.848}}, "density_of_states_at_the_chemical_potential_per_eV_and_atom_of_the_conductor": 0.423, "the_bulk's_density_of_states": 0.295}}, "agreement_on_the_conductance_per_area": {"[100]": {"range_across_methods_as_percent_of_their_mean": 4, "it_is": "above the bulk's in every method"}}, "inside_the_wire": {"about": "In r²SCAN. The shares of the conductance along [100] weigh each state by its projections on the atoms' spheres, which favour d orbitals.", "a_bond_joins_atoms_of_the_ideal_cut_within_A": 2.7, "percent_of_the_bulk's_bonds_lost": 28, "mean_change_in_a_bond's_length_percent": -1.7, "widest_distance_across_between_nuclei_A": 4.9, "percent_of_atoms_that_lost_a_bond": 100, "percent_of_the_conductance_on_those": 100}, "structure_in_r²SCAN": {"repeat_A": [[4.5065, 0.0, 0.0]], "currents'_directions": {"[100]": [1.0, 0.0, 0.0]}, "atoms_A": [["Hf", 0.0, 3.239, 6.168], ["N", 2.253, 3.05, 5.98], ["Hf", 2.253, 4.761, 7.689], ["N", 0.0, 4.95, 7.877], ["Hf", 2.253, 4.729, 4.737], ["Hf", 2.254, 1.807, 7.658], ["N", 0.0, 4.884, 4.619], ["N", 0.0, 1.689, 7.813], ["Hf", 0.0, 6.193, 6.198], ["N", 2.253, 6.31, 6.044], ["Hf", 0.0, 3.271, 9.12], ["N", 2.253, 3.116, 9.238]]}, "run_times": ["r²SCAN relaxation of a bulk crystal, in VASP, 2 runs (2 atoms): 39 to 47 s each on 16 vCPUs (AMD EPYC, Intel Xeon).", "r²SCAN bands of a bulk crystal, in VASP (2 atoms): 215 s on 16 vCPUs (AMD EPYC).", "PBEsol relaxation of a bulk crystal, in VASP, 2 runs (2 atoms): 14 to 15 s each on 16 vCPUs (AMD EPYC, Intel Xeon).", "PBEsol bands of a bulk crystal, in VASP (2 atoms): 119 s on 16 vCPUs (AMD EPYC).", "RPBE relaxation of a bulk crystal, in VASP, 2 runs (2 atoms): 7 to 13 s each on 16 vCPUs (AMD EPYC).", "RPBE bands of a bulk crystal, in VASP (2 atoms): 96 s on 16 vCPUs (Intel Xeon).", "PBEsol bands with spin–orbit coupling of a bulk crystal, in VASP (2 atoms): 427 s on 16 vCPUs (Intel Xeon).", "PBEsol relaxation of a wire, in VASP, 2 runs (12 atoms): 160 to 297 s each on 16 vCPUs (AMD EPYC).", "r²SCAN relaxation of a wire, in VASP (12 atoms): 478 s on 16 vCPUs (AMD EPYC).", "r²SCAN single point of a wire, in VASP, 4 runs (12 atoms): 277 to 648 s each on 16 vCPUs (Intel Xeon).", "r²SCAN bands of a wire, in VASP (12 atoms): 776 s on 16 vCPUs (Intel Xeon).", "r²SCAN single point of a bulk crystal, in VASP (2 atoms): 57 s on 16 vCPUs (AMD EPYC).", "PBEsol bands of a wire, in VASP (12 atoms): 454 s on 16 vCPUs (Intel Xeon).", "PBEsol single point of a bulk crystal, in VASP (2 atoms): 23 s on 16 vCPUs (Intel Xeon).", "RPBE bands of a wire, in VASP (12 atoms): 161 s on 32 vCPUs (Intel Xeon).", "RPBE single point of a bulk crystal, in VASP (2 atoms): 27 s on 16 vCPUs (AMD EPYC).", "PBEsol bands with spin–orbit coupling of a wire, in VASP (12 atoms): 1,135 s on 16 vCPUs (Intel Xeon)."]}